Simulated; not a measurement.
{"formula": "NaLi2TiBr6", "space_group": "P1", "property": "band gap", "method": {"name": "HSE06, without phonons or spin–orbit coupling", "program": "dft", "known_error": "In our tests on 44 magnetic insulators of 3d metals, HSE06 missed the measured gap, mostly an edge of absorption, by 0.7 eV on average, and was usually too wide."}, "notes": ["Excitations within a partly filled d shell can absorb light far below this gap.", "Coordinates of k are in the reciprocal axes of the conventional cell.", "The remaining notes are on the crystal's structure and ground state.", "r²SCAN+U+rVV10 can choose the wrong magnetic order, or give one to a crystal that really has none.", "A U can give moments to a compound with one d electron that really has none, as it does the metal SrVO₃, and VO₂, whose ions really pair.", "With a U, an order of the d orbitals can distort a crystal far more than it really does."], "caution": "The crystal's structure or ground state is in some doubt; see the notes after the results.", "values": {"band_gap_eV": 2.57, "gap_type": "direct", "valence_top_at": "zone-boundary point k = (0.5, −0.5, 0)", "conduction_bottom_at": "zone-boundary point k = (0.5, −0.5, 0)", "least_direct_gap_eV": 2.57, "sizes_of_the_largest_moments_within_atomic_spheres_μB": {"Ti": 0.87}}, "structure": {"cell": {"a": 6.75, "b": 6.764, "c": 7.385, "alpha": 90.24, "beta": 117.11, "gamma": 119.59}, "sites": [["Na", "1a", 0, 0, 0], ["Li", "1a", 0.6059, 0.3013, 0.9105], ["Li", "1a", 0.6259, 0.8168, 0.4377], ["Ti", "1a", 0.9842, 0.4923, 0.4726], ["Br", "1a", 0.1258, 0.2427, 0.6976], ["Br", "1a", 0.1307, 0.4326, 0.2195], ["Br", "1a", 0.4598, 0.8889, 0.6972], ["Br", "1a", 0.5214, 0.0933, 0.2178], ["Br", "1a", 0.7908, 0.6993, 0.2188], ["Br", "1a", 0.8144, 0.5726, 0.6988]], "relaxed_in": "r²SCAN+U+rVV10 (U = 1.4 eV on Ti)", "starting_structure": "a calculated one from the Alexandria database"}, "ground_state": {"method": "r²SCAN+U+rVV10", "program": "dft", "energy_above_hull_meV_per_atom": 25, "band_gap_eV": 1.65, "magnetic_order": "ferromagnetic", "kind_of_order_is_decided_in_this_method": false}, "notes_on_the_results": {"notes": ["Both edges belong to the majority spin.", "The remaining notes are on the crystal's structure and ground state.", "The crystal's structure is within 0.1 Å of space group R3.", "The crystal's relaxation began in space group R3 with 10 atoms in the primitive cell, and didn't keep that symmetry.", "The magnetic order is undecided, since the lowest states are too close to rank with confidence.", "The gap depends on the order: in r²SCAN+U+rVV10 and on the same k-points, another state, with opposed spins and no net moment, has a gap that is 0.15 eV wider."]}, "run_times": {"this_property": ["HSE06 single point with band energies (10 atoms, 3×3×3 k-mesh, bands at 7 k-points, spin-polarised): 38 s on 16 vCPUs (Intel Xeon)."]}}